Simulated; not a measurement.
{"material": "amorphous SiO₂/largely crystalline HfO₂ with an oxide layer of 50% Mo and 50% Zr", "family": "dipole layers between amorphous silica and largely crystalline hafnia", "design": {"dopant": "Zr", "codopant": "Mo", "share": 50}, "added_cations_1e14_per_cm2": {"Mo": 3.63, "Zr": 3.63}, "method": "Learned potentials made this structure. NEP89 quenched the two films, and PET-MAD relaxed them, and then, with every mass set to 25 u, melted the middle of the stack at 5000 K, held it at 3200 K for 4.5 ps, cooled it to 1400 K in 9 ps and then to 100 K, and relaxed it. r²SCAN at 500 eV (PAW, Γ point, dipole correction) then relaxed it for up to 12 steps, towards 0.12 eV/Å. Atoms tagged 0 stayed where the potentials put them, and those tagged 2 moved as one body. The undoped stacks' and crystalline oxides' values were calculated beforehand in the DFT code, with the same PAW files. A threshold shift is the vacuum step of a blank, which is the same stack with a layer of HfO₂, less this stack's.", "check_against_measurements": "This method missed its check: for six elements, differences between mean shifts were 0.32 V off, where 0.25 was allowed and predicting no change gives 0.44. That supports a large change's direction, and not its size. The other quantities are unchecked. No measured shift was compared for Mo. No measured shift was compared for Zr.", "limits": "There is no silicon channel, gate metal or fixed charge, and the layer was put at the interface by hand. The potentials have no explicit long-range electrostatics. PET-MAD's energies favour large dipoles more than r²SCAN's do, so it probably exaggerates differences between layers. The slab's free faces can set its gap. The melt's height is fixed by an assumed volume for each oxide, which the added thickness mostly repeats.", "note": "This is one small glass. Its step scatters from glass to glass by 0.6 to 1.2 V, depending on the layer, so only the mean of many is a prediction. A state's shares are as the DFT code divides it among the atoms, and another division would give other shares.", "zero_of_the_shifts": "The blank only adds HfO₂ to HfO₂, which should shift nothing, yet its vacuum step lies 0.26 ± 0.05 V from that of the stack with no layer, for an unknown cause. So the zero of these shifts is unsure by about that much, and those from the blank were mostly more negative than the measured ones. This layer's mean shift is negative from the blank and positive from the stack with no layer, so the calculation doesn't show which way it moves a threshold.", "threshold_shift_of_all_cells_V": {"mean": -0.153, "standard_error": 0.071, "cells": 123, "mean_from_the_stack_with_no_layer": 0.115}, "r2SCAN": {"vacuum_step_hafnia_less_silica_eV": 0.054, "slab_gap_eV": 2.456, "highest_filled_state_shares": {"O": 0.95, "Si": 0.0, "Hf": 0.05, "Mo": 0.0, "Zr": 0.0}, "lowest_empty_state_shares": {"O": 0.38, "Si": 0.01, "Hf": 0.02, "Mo": 0.57, "Zr": 0.02}, "threshold_shift_V": -1.406, "largest_force_left_eV_per_angstrom": 0.094, "dopants": {"Mo": {"effective_coordination_number": 4.23, "oxygen_bond_angstrom": 1.81, "share_of_its_oxygens_on_Si": 0.05, "share_of_its_oxygens_on_Hf": 0.74}, "Zr": {"effective_coordination_number": 5.05, "oxygen_bond_angstrom": 2.058, "share_of_its_oxygens_on_Si": 0.37, "share_of_its_oxygens_on_Hf": 0.42}}, "Si_O_Si_bridges": 43, "oxygens_on_one_Si": 9, "O_O_bonds": 0}, "structure_from_the_learned_potentials": {"cell_angstrom": [10.5, 10.5, 30.0], "elements": "O O O O Si O O Si O Si O Si O O O O O Si Si O O Si Si Si O Si O O O Si O O O Si Si O O O Si O Si O O Si O Si O O Si O O O O O Si O O O O O O Si O Si Si O O O Si O O Si O O Hf O O O O O Hf O Hf Hf O O O Hf Hf O Hf Hf O O Hf Hf O O O O O O O O O Hf O O Hf Hf O O O O O O O Hf O O O Hf Hf Hf O Hf Hf O O O Hf O O O Hf O O O Hf O Hf O Hf O O Mo O Mo Zr Zr O O O O O O O O O Zr O O O Mo O O O O Mo Zr O O", "tags": "1110101011001110101010100111111101010000011100000000000110011100111100011122121222121121222221111111221212212122121121211121112222122112211121221111111111111111111111111111", "positions_angstrom": [[3.549, 4.328, 11.498], [2.534, 9.166, 15.519], [8.791, 10.156, 10.963], [5.884, 2.443, 5.615], [0.436, 2.369, 11.408], [0.564, 1.267, 5.53], [6.978, 1.151, 12.147], [8.22, 1.629, 8.415], [8.193, 6.959, 10.118], [4.399, 5.279, 10.457], [4.979, 0.571, 7.38], [3.121, 4.092, 7.798], [4.481, 1.937, 12.128], [0.408, 9.415, 9.61], [9.344, 1.658, 15.845], [8.508, 2.124, 5.375], [10.184, 8.09, 11.824], [9.2, 8.319, 5.992], [1.628, 8.466, 9.153], [8.0, 7.351, 5.386], [5.503, 0.734, 10.024], [5.835, 0.018, 8.633], [5.556, 8.657, 13.174], [1.862, 1.843, 8.892], [3.276, 1.653, 5.746], [4.386, 7.972, 9.101], [8.26, 2.026, 9.962], [3.574, 4.937, 9.096], [0.133, 3.95, 11.248], [1.135, 7.354, 11.964], [9.585, 1.841, 12.173], [1.629, 7.302, 10.365], [7.012, 6.582, 7.663], [10.359, 4.764, 12.629], [3.934, 6.487, 6.285], [3.159, 9.016, 9.296], [9.583, 1.3, 7.612], [5.411, 6.386, 5.59], [4.66, 1.943, 6.565], [0.157, 7.94, 5.343], [6.974, 6.236, 6.062], [0.769, 10.413, 12.053], [3.109, 2.117, 9.907], [8.371, 1.177, 11.348], [1.915, 0.639, 7.801], [9.534, 1.0, 6.008], [1.792, 3.168, 7.93], [2.84, 7.321, 5.426], [8.152, 7.243, 8.623], [7.395, 0.229, 8.227], [2.162, 9.77, 5.54], [4.149, 7.168, 7.726], [7.429, 4.682, 5.744], [3.195, 5.057, 6.51], [1.643, 8.293, 5.923], [7.568, 9.31, 16.582], [4.466, 6.941, 10.353], [9.048, 9.944, 5.741], [7.467, 2.858, 7.657], [1.015, 5.902, 12.633], [5.95, 5.03, 10.896], [5.476, 0.77, 11.648], [4.41, 3.12, 7.654], [1.981, 0.748, 6.155], [3.254, 2.719, 11.438], [0.591, 1.747, 9.901], [5.724, 8.891, 8.878], [1.87, 2.343, 12.193], [7.337, 3.072, 6.049], [9.196, 7.953, 7.595], [1.437, 8.235, 7.52], [10.282, 9.558, 11.121], [9.501, 6.267, 18.676], [2.114, 1.288, 19.949], [2.274, 0.558, 24.229], [0.521, 6.957, 24.653], [4.786, 7.673, 16.248], [2.277, 9.805, 22.645], [4.498, 0.488, 19.997], [5.775, 9.812, 22.641], [9.273, 0.559, 24.227], [5.774, 7.285, 22.842], [0.604, 2.388, 19.047], [5.774, 0.562, 24.226], [9.016, 9.071, 18.693], [7.604, 8.491, 20.874], [5.774, 2.035, 22.836], [9.216, 4.825, 20.51], [7.525, 8.399, 23.125], [7.525, 4.516, 24.598], [5.774, 5.811, 24.23], [0.526, 3.144, 23.127], [4.025, 4.516, 24.602], [0.408, 3.525, 20.909], [9.446, 10.416, 16.767], [2.482, 9.822, 20.291], [1.828, 5.947, 18.518], [4.232, 3.319, 21.071], [6.035, 8.656, 18.638], [7.27, 5.876, 20.069], [0.524, 4.514, 24.598], [9.275, 7.28, 22.832], [6.099, 2.485, 19.083], [7.527, 6.959, 24.652], [2.634, 9.514, 18.399], [7.525, 3.149, 23.124], [2.274, 7.277, 22.839], [4.926, 4.716, 16.05], [4.023, 8.397, 23.129], [7.709, 7.499, 18.857], [7.524, 9.766, 24.6], [0.523, 9.764, 24.596], [0.385, 8.094, 17.116], [2.274, 2.027, 22.838], [2.268, 3.674, 19.271], [0.628, 9.058, 20.862], [4.022, 6.957, 24.657], [5.388, 4.94, 20.484], [9.275, 2.03, 22.838], [2.296, 5.912, 16.016], [3.293, 2.245, 17.408], [3.938, 2.302, 19.384], [4.024, 3.148, 23.127], [1.981, 5.196, 20.641], [7.35, 0.558, 20.534], [9.314, 9.841, 20.518], [2.274, 5.808, 24.231], [5.774, 4.563, 22.643], [4.023, 1.707, 24.653], [4.025, 9.766, 24.602], [2.539, 0.359, 16.873], [7.523, 1.709, 24.651], [9.272, 9.808, 22.642], [0.28, 6.078, 20.9], [5.758, 9.577, 20.474], [9.275, 4.557, 22.641], [0.524, 1.706, 24.656], [7.777, 3.994, 16.001], [9.86, 3.516, 15.792], [10.011, 5.676, 16.071], [9.274, 5.81, 24.224], [9.137, 3.414, 18.93], [0.525, 8.394, 23.124], [2.276, 4.556, 22.646], [0.634, 0.727, 17.672], [5.79, 9.153, 16.454], [4.547, 4.44, 18.678], [7.765, 2.027, 19.451], [1.204, 10.076, 14.043], [2.947, 4.404, 17.354], [1.884, 1.058, 15.089], [8.075, 1.126, 17.977], [10.116, 9.676, 15.043], [8.886, 5.394, 12.486], [7.099, 6.493, 17.087], [4.526, 7.463, 13.511], [5.887, 9.392, 14.603], [7.691, 3.368, 21.007], [9.731, 1.199, 20.046], [3.082, 7.401, 14.907], [1.953, 8.142, 13.156], [4.968, 9.851, 12.229], [10.466, 3.876, 13.966], [0.362, 6.43, 17.434], [3.845, 6.012, 20.803], [6.847, 8.038, 12.443], [4.79, 0.026, 16.843], [4.048, 8.667, 21.019], [6.581, 5.294, 15.835], [7.218, 6.18, 11.962], [0.84, 3.585, 17.187], [6.729, 5.805, 14.147]]}, "structure_after_r2SCAN": {"cell_angstrom": [10.5, 10.5, 30.0], "elements": "O O O O Si O O Si O Si O Si O O O O O Si Si O O Si Si Si O Si O O O Si O O O Si Si O O O Si O Si O O Si O Si O O Si O O O O O Si O O O O O O Si O Si Si O O O Si O O Si O O Hf O O O O O Hf O Hf Hf O O O Hf Hf O Hf Hf O O Hf Hf O O O O O O O O O Hf O O Hf Hf O O O O O O O Hf O O O Hf Hf Hf O Hf Hf O O O Hf O O O Hf O O O Hf O Hf O Hf O O Mo O Mo Zr Zr O O O O O O O O O Zr O O O Mo O O O O Mo Zr O O", "tags": "1110101011001110101010100111111101010000011100000000000110011100111100011122121222121121222221111111221212212122121121211121112222122112211121221111111111111111111111111111", "positions_angstrom": [[3.517, 4.377, 11.488], [2.748, 9.224, 15.237], [8.779, 10.181, 10.925], [5.884, 2.443, 5.615], [0.421, 2.348, 11.378], [0.564, 1.267, 5.53], [6.956, 1.173, 12.119], [8.22, 1.629, 8.415], [8.234, 6.953, 10.106], [4.378, 5.31, 10.442], [4.979, 0.571, 7.38], [3.121, 4.092, 7.798], [4.479, 2.002, 12.101], [0.357, 9.412, 9.525], [9.456, 1.698, 15.553], [8.508, 2.124, 5.375], [10.218, 8.141, 11.778], [9.2, 8.319, 5.992], [1.604, 8.484, 9.121], [8.0, 7.351, 5.386], [5.507, 0.828, 9.969], [5.835, 0.018, 8.633], [5.627, 8.72, 12.96], [1.862, 1.843, 8.892], [3.276, 1.653, 5.746], [4.35, 7.996, 9.094], [8.253, 2.047, 9.953], [3.564, 4.948, 9.083], [0.104, 3.921, 11.131], [1.141, 7.351, 11.854], [9.574, 1.842, 12.159], [1.589, 7.274, 10.25], [7.012, 6.582, 7.663], [10.327, 4.777, 12.485], [3.934, 6.487, 6.285], [3.129, 9.047, 9.284], [9.583, 1.3, 7.612], [5.411, 6.386, 5.59], [4.66, 1.943, 6.565], [0.157, 7.94, 5.343], [6.974, 6.236, 6.062], [0.819, 10.488, 11.857], [3.103, 2.142, 9.903], [8.358, 1.191, 11.337], [1.915, 0.639, 7.801], [9.534, 1.0, 6.008], [1.792, 3.168, 7.93], [2.84, 7.321, 5.426], [8.152, 7.243, 8.623], [7.395, 0.229, 8.227], [2.162, 9.77, 5.54], [4.149, 7.168, 7.726], [7.429, 4.682, 5.744], [3.195, 5.057, 6.51], [1.643, 8.293, 5.923], [7.752, 9.273, 16.228], [4.42, 6.967, 10.339], [9.048, 9.944, 5.741], [7.467, 2.858, 7.657], [0.988, 5.902, 12.494], [5.928, 5.056, 10.846], [5.459, 0.836, 11.59], [4.41, 3.12, 7.654], [1.981, 0.748, 6.155], [3.234, 2.768, 11.426], [0.581, 1.737, 9.864], [5.692, 8.909, 8.893], [1.854, 2.38, 12.166], [7.337, 3.072, 6.049], [9.196, 7.953, 7.595], [1.437, 8.235, 7.52], [10.271, 9.587, 11.042], [9.725, 6.371, 18.362], [2.352, 1.361, 19.561], [2.511, 0.679, 23.85], [0.759, 7.077, 24.274], [4.964, 7.665, 15.982], [2.515, 9.925, 22.265], [4.731, 0.57, 19.562], [6.012, 9.933, 22.262], [9.51, 0.68, 23.848], [6.012, 7.406, 22.463], [0.834, 2.455, 18.687], [6.011, 0.682, 23.846], [9.233, 9.173, 18.339], [7.841, 8.592, 20.502], [6.011, 2.156, 22.456], [9.464, 4.923, 20.132], [7.762, 8.519, 22.746], [7.762, 4.637, 24.219], [6.011, 5.932, 23.851], [0.763, 3.265, 22.748], [4.263, 4.636, 24.222], [0.629, 3.619, 20.51], [9.613, 10.454, 16.468], [2.702, 9.901, 19.935], [2.006, 6.005, 18.169], [4.448, 3.427, 20.692], [6.248, 8.721, 18.299], [7.515, 5.965, 19.769], [0.761, 4.635, 24.219], [9.512, 7.401, 22.453], [6.319, 2.624, 18.742], [7.764, 7.079, 24.273], [2.802, 9.519, 18.063], [7.762, 3.269, 22.745], [2.511, 7.398, 22.46], [4.925, 4.792, 15.699], [4.26, 8.517, 22.75], [7.952, 7.58, 18.57], [7.762, 9.887, 24.221], [0.76, 9.884, 24.216], [0.551, 8.162, 16.734], [2.512, 2.148, 22.458], [2.496, 3.742, 18.911], [0.837, 9.177, 20.496], [4.259, 7.078, 24.278], [5.611, 5.033, 20.1], [9.513, 2.151, 22.458], [2.32, 5.996, 15.711], [3.475, 2.317, 17.056], [4.176, 2.401, 19.01], [4.261, 3.268, 22.747], [2.227, 5.288, 20.264], [7.568, 0.669, 20.197], [9.53, 9.971, 20.162], [2.511, 5.928, 23.851], [6.011, 4.684, 22.264], [4.261, 1.828, 24.274], [4.263, 9.886, 24.223], [2.747, 0.413, 16.588], [7.76, 1.83, 24.271], [9.509, 9.928, 22.263], [0.53, 6.163, 20.552], [5.986, 9.708, 20.122], [9.512, 4.678, 22.262], [0.761, 1.826, 24.277], [7.758, 4.01, 15.756], [9.88, 3.565, 15.638], [10.063, 5.747, 15.788], [9.511, 5.931, 23.845], [9.335, 3.501, 18.478], [0.762, 8.514, 22.745], [2.514, 4.677, 22.266], [0.816, 0.769, 17.335], [5.966, 9.164, 16.241], [4.756, 4.532, 18.296], [7.983, 2.131, 19.079], [1.391, 10.118, 13.803], [3.106, 4.461, 17.005], [2.082, 1.103, 14.816], [8.216, 1.153, 17.638], [10.276, 9.736, 14.735], [8.862, 5.41, 12.336], [7.183, 6.472, 16.924], [4.664, 7.449, 13.233], [5.963, 9.442, 14.372], [7.965, 3.444, 20.626], [9.931, 1.321, 19.679], [3.261, 7.439, 14.682], [2.063, 8.133, 12.952], [4.917, 9.897, 12.073], [10.446, 3.881, 13.804], [0.558, 6.501, 17.05], [4.092, 6.121, 20.413], [6.921, 8.17, 12.185], [5.001, 0.067, 16.601], [4.285, 8.783, 20.65], [6.611, 5.349, 15.65], [7.19, 6.242, 11.905], [1.011, 3.639, 16.85], [6.837, 5.981, 14.021]]}, "run_times": ["melt and quench of 2 cells with the learned potential PET-MAD, 64 runs (172 atoms): 2,144 to 6,633 s each on 4 vCPUs (AMD EPYC, Intel Xeon).", "r²SCAN relaxation, 127 runs (172 atoms): 118 to 975 s each on 16 vCPUs (AMD EPYC, Intel Xeon).", "HSE06 single point, 4 runs (172 atoms): 532 to 841 s each on 16 vCPUs (AMD EPYC)."]}